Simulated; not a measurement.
{"formula": "Ba2LaF8", "space_group": "I4/mmm", "property": "band gap", "method": {"name": "HSE06, without phonons or spin–orbit coupling", "program": "dft", "known_error": "In our tests HSE06 and r²SCAN disagreed on which magnets are half-metals, as on Co₂MnSi and Co₂FeSi, and we have no test of one spin's gap against measurement."}, "notes": ["HSE06 exaggerates a metal's splitting of the spins, and can make a half-metal of one that really has no such gap, or no moments.", "The calculation keeps the crystal's symmetry, so it could miss a gap that needs orbitals or charges to order, or atoms to pair.", "The remaining notes are on the crystal's structure and ground state.", "r²SCAN can give a metal moments that are too large, or that the real one lacks, and can choose the wrong order."], "caution": "The crystal's structure or ground state is in some doubt; see the notes after the results.", "values": {"band_gap_eV": 0.0, "gap_of_one_spin_eV": 9.19, "sizes_of_the_largest_moments_within_atomic_spheres_μB": {"F": 0.36}}, "structure": {"cell": {"a": 4.148, "c": 19.766}, "sites": [["Ba", "4e", 0, 0, 0.3337], ["La", "2a", 0, 0, 0], ["F", "4d", 0, 0.5, 0.25], ["F", "4e", 0, 0, 0.1555], ["F", "8g", 0, 0.5, 0.0654]], "relaxed_in": "r²SCAN", "starting_structure": "a calculated one from the Alexandria database"}, "ground_state": {"method": "r²SCAN", "program": "dft", "energy_above_hull_meV_per_atom": 54, "band_gap_eV": 0.0, "magnetic_order": "ferromagnetic"}, "notes_on_the_results": {"notes": ["It is a half-metal in HSE06: the majority spin has a gap of 9.19 eV, with the Fermi level about 1.5 eV above the gap's lower edge.", "In r²SCAN it is a half-metal too.", "The remaining notes are on the crystal's structure and ground state.", "A distortion to a lower symmetry strains the crystal by up to 2.1% and shifts atoms by up to 0.09 Å, which is averaged out in the structure that is given.", "The ground state's Fermi level lies about 0.2 eV below a gap of about 6.1 eV, with 1 hole between them for every 11 atoms. The crystal's carriers and moments are those of holes in its anions' p bands. A functional without exact exchange spreads such holes too far, and so can a hybrid on the same symmetric structure. A real crystal would probably trap them, on single anions or in bonds between two, and not be a magnetic metal."]}, "run_times": {"this_property": ["HSE06 single point with band energies (11 atoms, 100 k-points, bands at 4 k-points, spin-polarised): 38 s on 16 vCPUs (AMD EPYC)."]}}